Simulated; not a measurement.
{"formula": "CaYAgSe2S", "space_group": "Cmcm", "property": "spin–orbit splittings at the band edges", "method": {"name": "r²SCAN with spin–orbit coupling", "program": "dft", "known_error": "In our tests on 11 semiconductors with no atom heavier than tellurium, r²SCAN's split-off energies were typically 5% under the measured ones (in Carrier and Wei, arXiv:cond-mat/0403409), while its gaps are usually too narrow, and its spin splittings have had only one test against measurement (Sakano et al., arXiv:1205.3005)."}, "notes": ["The bands, and so the gap, were made self-consistent with spin–orbit coupling, with no atom moved.", "The crystal has an inversion, which with time reversal keeps every level twofold, so no band's spins are split.", "Coordinates of k are in the reciprocal axes of the conventional cell.", "The remaining notes are on the crystal's structure and ground state.", "r²SCAN puts Cu's and Ag's filled d levels too high, so such a compound's gap is typically 0.6 to 1.1 eV too narrow, and can close."], "values": {"r²SCAN_gap_without_the_coupling_eV": 1.76, "r²SCAN_gap_with_the_coupling_eV": 1.73, "valence_top_at": "Γ", "conduction_bottom_at": "zone-boundary point k = (0, 1, 0)", "valence_split_off_energy_eV": 0.19, "valence_spin_splitting_meV": 0, "valence_spin_splitting_coefficient_α_eV_Å": 0, "conduction_spin_splitting_meV": 0, "conduction_spin_splitting_coefficient_α_eV_Å": 0}, "structure": {"cell": {"a": 4.064, "b": 13.317, "c": 10.394}, "sites": [["Ag", "4c", 0, 0.4796, 0.25], ["Ca", "4c", 0, 0.7457, 0.25], ["Y", "4a", 0, 0, 0], ["Se", "8f", 0, 0.3535, 0.06], ["S", "4c", 0, 0.0934, 0.25]], "relaxed_in": "r²SCAN", "starting_structure": "a calculated one from the Open Quantum Materials Database"}, "ground_state": {"method": "r²SCAN", "program": "dft", "energy_above_hull_meV_per_atom": 73, "magnetic_order": "none"}, "notes_on_the_results": {"notes": ["Without the coupling, the valence edge at Γ has three levels within 193 meV. With it, the second pair of levels there lies 86 meV lower than the first, and the third 275 meV lower. That fits one threefold level which the crystal field has split, with a split-off energy of 185 meV, though the levels' orbitals weren't examined.", "Without the coupling, the conduction edge isn't a threefold level that lies clear of the other bands, so it gets no split-off energy."]}, "run_times": {"this_property": ["r²SCAN+SOC single point with band energies (12 atoms, 48 k-points, with a search for the band edges over many further k-points): 19 s on 16 vCPUs (AMD EPYC)."]}}